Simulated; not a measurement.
{"formula": "Na2FeSe2", "space_group": "Ibam", "property": "electric field gradients and quadrupole couplings", "method": {"name": "r²SCAN", "program": "dft", "known_error": "In our tests on 74 crystals, none a known magnet or with a U, 83 quadrupole couplings lay typically 10% from the measured ones, but small ones can be far off, and in four salts with nearly degenerate d orbitals Fe's Mössbauer splittings were mostly 1.6 to 3 times too large."}, "notes": ["The gradients are for atoms at rest. Vzz is the tensor's principal value of largest size. A coupling is the size of eQVzz/h, for the isotope's tabulated quadrupole moment Q (Stone, IAEA, INDC(NDS)-0833, 2021).", "The gradients are those of the magnetic state, whose order, uneven filling of the orbitals or slight distortion can give a site a gradient or an asymmetry that the structure's symmetry forbids. Where it makes a site's atoms differ, the largest is given. An NQR line leaves out the hyperfine field of that order, which would split it.", "The remaining notes are on the crystal's structure and ground state.", "r²SCAN can choose the wrong magnetic order, or give one to a crystal that really has none.", "r²SCAN puts the magnetic metals Cr, Fe and Co too low in energy beside many of their compounds, so this crystal's energy above the hull may be too high."], "caution": "The crystal's structure or ground state is in some doubt; see the notes after the results.", "structure": {"cell": {"a": 6.644, "b": 11.995, "c": 5.776}, "sites": [["Na", "8j", 0.1614, 0.3572, 0], ["Fe", "4a", 0, 0, 0.25], ["Se", "8j", 0.2168, 0.1143, 0]], "relaxed_in": "r²SCAN", "starting_structure": "a calculated one from the Open Quantum Materials Database"}, "values": {"sites": {"Na": {"Vzz_1e21_V_per_m2": -0.29, "asymmetry": 0.5, "Vzz_axis": "along b (towards a neighbouring Se)", "isotope": "23Na", "quadrupole_coupling_size_MHz": 0.732, "highest_NQR_line_MHz": 0.381}, "Fe": {"Vzz_1e21_V_per_m2": -3.19, "asymmetry": 0.66}, "Se": {"Vzz_1e21_V_per_m2": -6.2, "asymmetry": 0.51}}}, "ground_state": {"method": "r²SCAN", "program": "dft", "energy_above_hull_meV_per_atom": 1, "magnetic_order": "antiferromagnetic"}, "notes_on_the_results": {"notes": ["The remaining notes are on the crystal's structure and ground state.", "Without a U, the gap in r²SCAN of a compound with moments on an open d shell can be several times too narrow."]}, "run_times": {"this_property": ["r²SCAN single point with electric field gradients (20 atoms, 120 k-points, spin-polarised): 42 s on 16 vCPUs (Intel Xeon)."]}}